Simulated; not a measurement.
{"formula": "Rb6Mn2CrCl12", "space_group": "I4/mmm", "property": "band gap", "method": {"name": "HSE06, without phonons or spin–orbit coupling", "program": "dft", "known_error": "In our tests on 44 magnetic insulators of 3d metals, HSE06 missed the measured gap, mostly an edge of absorption, by 0.7 eV on average, and was usually too wide."}, "notes": ["Whether the gap is direct is left open, since the calculated cell is nearly 3 copies of a smaller one, whose bands it folds together.", "HSE06 can hold up moments and open a false gap in a compound that is really a metal, as many with one d electron or a mixed valence are.", "The remaining notes are on the crystal's structure and ground state.", "r²SCAN+U+rVV10 can choose the wrong magnetic order, or give one to a crystal that really has none."], "caution": "Some of these results are doubtful; see the notes after them.", "structure": {"cell": {"a": 5.008, "c": 48.024}, "sites": [["Rb", "4e", 0, 0, 0.1184], ["Rb", "4e", 0, 0, 0.2137], ["Rb", "4e", 0, 0, 0.454], ["Mn", "4e", 0, 0, 0.3339], ["Cr", "2a", 0, 0, 0], ["Cl", "4c", 0, 0.5, 0], ["Cl", "4e", 0, 0, 0.0509], ["Cl", "4e", 0, 0, 0.281], ["Cl", "4e", 0, 0, 0.3867], ["Cl", "8g", 0, 0.5, 0.1661]], "relaxed_in": "r²SCAN+U+rVV10 (U = 1.7 eV on Mn and 1 eV on Cr)", "starting_structure": "a calculated one from the Materials Project"}, "values": {"band_gap_eV": 0.74, "gap_type": null, "least_direct_gap_eV": null, "sizes_of_the_largest_moments_within_atomic_spheres_μB": {"Mn": 4.49, "Cr": 3.49}}, "ground_state": {"method": "r²SCAN+U+rVV10", "program": "dft", "energy_above_hull_meV_per_atom": 7, "band_gap_eV": 0.0, "magnetic_order": "ferromagnetic", "kind_of_order_is_decided_in_this_method": false}, "notes_on_the_results": {"notes": ["Those differ slightly, which adds to the error of any difference between the runs, and can by itself fail a check.", "The structure was relaxed as a metal's, since r²SCAN+U+rVV10 leaves it no gap.", "The remaining notes are on the crystal's structure and ground state.", "The magnetic order is undecided, since the lowest states are too close to rank with confidence.", "The gap depends on the order: in r²SCAN+U+rVV10 and on the same k-points, another state, with opposed spins and no net moment, has a gap of 1.20 eV.", "The Cr ions lie on a symmetry axis and, by a rough count from the net moment, may have their d level partly filled, and no run started from a Jahn–Teller distortion that alternates from ion to ion. So r²SCAN+U+rVV10 could have missed a gap that needs such a distortion, or an order of the orbitals or charges.", "The ground state's Fermi level lies about 0.8 eV below a gap of about 0.6 eV, with 1 hole between them for every 21 atoms.", "The crystal comes out as a metal with its U, which suits insulators: a U favours moments, and an order of charges or orbitals that would open a gap can be missed."]}, "run_times": {"this_property": ["HSE06 single point with band energies, 3 runs (21 atoms, 49 k-points, bands at 4 k-points, spin-polarised): 2.1 to 2.9 min each on 32 vCPUs (Intel Xeon), summing to 7.5 min.", "PBEsol+U single point (21 atoms, 9 k-points, spin-polarised): 36 s on 4 vCPUs (Intel Xeon).", "PBEsol+U search for the lowest filling of the orbitals (21 atoms, 9 k-points, spin-polarised, light settings): 7.1 min on 4 vCPUs (Intel Xeon).", "PBEsol+U single point (21 atoms, 9 k-points, spin-polarised): 11 s on 4 vCPUs (Intel Xeon).", "Together these used 4.6 vCPU-hours."]}}